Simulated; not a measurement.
{"formula": "CuTa2Se5", "space_group": "Cmcm", "property": "optical response and colour of a metal", "method": {"name": "r²SCAN+rVV10", "program": "dft", "known_error": "In our tests on 21 metals, its reflectance near 633 nm missed the measured one by 4 percentage points in the median, but by 19 to 28 in copper, TiN and AuAl₂, and in an earlier test by 38 in VN."}, "notes": ["The spectrum is that of independent particles, without local fields or spin–orbit coupling. The free electrons' damping isn't calculated, but taken as 0.1 eV. The transitions between bands are smeared by 0.1 eV, and their lifetimes, which would smooth peaks and dips, are left out.", "A reflectance is a flat surface's at normal incidence, and the colour is that of its mirror reflection in daylight. They and ε are means over polarisations. The film is free-standing and has that mean ε, and the sunlight is AM1.5G. The sphere is far smaller than the wavelength, and a value for a range is a mean over photon energy.", "Local fields would change ε most for light polarised perpendicular to its layers.", "The lowest plasmon is taken as the first energy at which ε₁ rises through zero with an ε₂ under 2, or under 5 if that zero is sharp. The strongest peak of energy loss can lie far higher. Over 8 eV ε₁ often grazes zero, so the plasmon can be many eV wide, and another zero could have counted. Its energy hasn't been tested against measurement."], "structure": {"cell": {"a": 3.523, "b": 13.111, "c": 15.628}, "sites": [["Cu", "4c", 0, 0.1909, 0.25], ["Ta", "8f", 0, 0.2829, 0.6028], ["Se", "4c", 0, 0.8166, 0.25], ["Se", "8f", 0, 0.0791, 0.1327], ["Se", "8f", 0, 0.3526, 0.0544]], "relaxed_in": "r²SCAN+rVV10", "starting_structure": "a calculated one from the Open Quantum Materials Database"}, "values": {"unscreened_plasma_energy_of_free_electrons_eV": 2.67, "least_unscreened_plasma_energy_over_polarisations_eV": 0.46, "polarisation_of_plasmon_and_onset": "along a", "lowest_plasmon_eV": 19.93, "interband_onset_eV": null, "reflectance_percent": {"450 nm": 37, "550 nm": 35, "633 nm": 41, "650 nm": 40}, "permittivity_at_633_nm": {"ε1": 5.1, "ε2": 13}, "interband_ε2": {"0.5 eV": 6.1, "0.75 eV": 4.6, "1 eV": 4.3, "1.25 eV": 5.7, "1.5 eV": 7.3, "2 eV": 12, "3 eV": 8.3, "5 eV": 8.0}, "colour_CIELAB": {"L*": 67, "a*": 5, "b*": 0, "C*": 5}, "sunlight_absorbed_by_an_opaque_piece_percent": 62, "daylight_through_a_10_nm_film_percent": 42, "width_of_hyperbolic_range_eV": 0.75, "absorption_of_a_small_sphere_in_water_um2_per_um3": {"400 to 700 nm": 14, "700 to 1350 nm": 5.9}, "mean_interband_ε2_from_800_to_2500_nm": 5.7}, "ground_state": {"method": "r²SCAN+rVV10", "program": "dft", "energy_above_hull_meV_per_atom": 55, "magnetic_order": "none"}, "notes_on_the_results": {"notes": ["The free electrons' plasma energy is 2.67 eV (4.4 along a, 0.5 along b and 1.4 along c). The plasmon is given for light polarised along a, where the crystal conducts best. That polarisation's ε₁ first rises through zero at 1.22 eV, but with an ε₂ of 4.4 that is too damped to count as a plasmon. With such a loss a zero counts only if its width is under a fifth of its energy, and this one's width is 0.33 eV. The lowest zero that is sharp, or has little loss, is the plasmon at 19.93 eV.", "Up to 8 eV, the mean ε₂ of the transitions between bands has local peaks of 9.2 at 0.6 eV, 14 at 1.9 eV and 9.2 at 5.5 eV. For light polarised along a, the ε₂ of the transitions between bands is already over 1 at 0.3 eV, the lowest energy that is looked at, so no onset is given. A clear window, in which it stays under 1 just above the plasmon, is looked for only where the plasmon lies under 5 eV.", "At 633 nm, by axis, ε is 5.7 + 9.2i along a, 10 + 4.0i along b and −0.58 + 27i along c. Depending on the polarisation, it reflects 35% along a, 29% along b and 59% along c, a contrast of 29 points by the unrounded values.", "Between 0.5 and 5 eV, a small sphere of it in water absorbs with its most prominent peak at 3.27 eV, where its cross-section for each volume is 31 μm² per μm³ and ε is 0.22 + 6.8i for the polarisation that absorbs most. The sphere's plasmon needs ε₁ near −3.5 and a small ε₂.", "From 0.3 eV, the lowest energy that is looked at, to 1.05 eV the crystal is hyperbolic: ε₁ is negative for one polarisation and positive for another, and in both larger in size than ε₂. The loss matters least at 0.42 eV, where ε is −90 + 27i along a, 10 + 1.7i along b and 20 + 6.7i along c. Its upper end is set by the negative ε₁, and just beyond it ε is −4.7 + 4.8i along a."]}, "run_times": {"this_property": ["r²SCAN+rVV10 single point with independent-particle optics (16 atoms, 225 k-points, 250 bands, k·p interpolation between the k-points): 2.4 min on 16 vCPUs (Intel Xeon)."]}}